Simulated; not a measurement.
{"formula": "SrSnO3", "space_group": "Pnma", "property": "refractive index and optical absorption", "method": {"name": "r²SCAN by independent particles, moved to HSE06's gap, without excitons, local fields, phonons or spin–orbit coupling", "program": "dft", "known_error": "In our tests on 54 crystals with direct gaps over 1.2 eV, it missed the refractive index measured below the gap by 3% on average, while Abbe numbers were about a quarter too high, and absorption near the edge was often only half the measured."}, "notes": ["The onsets share the error of HSE06's gap. In our tests on 31 oxides and halides of Zn, Cd, Ga, In, Ge, Sn or Sb, HSE06's gap was nearly always narrower than the measured one, by 0.55 eV on average.", "The remaining notes are on the crystal's structure and ground state.", "The gap in r²SCAN is typically 20 to 30% too narrow, by our tests."], "values": {"refractive_index_at_long_wavelengths": 1.93, "electronic_permittivity": 3.71, "refractive_index_at_589_nm": 1.96, "refractive_index_at_589_nm_by_polarisation": {"along a": 1.96, "along b": 1.96, "along c": 1.97}, "birefringence_at_long_wavelengths": 0.011, "birefringence_at_589_nm": 0.011, "abbe_number": 32, "onset_of_direct_absorption_at_1_per_μm_eV": 4.04, "onset_above_band_gap_eV": 0.5, "onset_of_direct_absorption_at_10_per_μm_eV": 4.48, "direct_absorption_at_589_nm_per_μm": 0, "efficiency_of_an_ideal_solar_cell_0.5_μm_thick_by_direct_absorption_percent": 0.0}, "structure": {"cell": {"a": 5.73, "b": 8.09, "c": 5.72}, "sites": [["Sr", "4c", 0.0272, 0.25, 0.4945], ["Sn", "4a", 0, 0, 0], ["O", "4c", 0.4863, 0.25, 0.5671], ["O", "8d", 0.217, 0.5353, 0.7166]], "relaxed_in": "r²SCAN", "starting_structure": "a measured one from the Crystallography Open Database"}, "measured": ["The measured optical gap is about 4.1 eV, an indirect gap, at an unstated temperature, taken here to be of the form with space group Pnma (quoted by Truttmann et al., ACS Applied Electronic Materials, 2021).", "A measured optical gap includes the effect of vibrations, which usually narrow it, by as much as 1 eV in the widest gaps. The exciton's binding lowers it too, and only some calculations include that. It can lie above a calculated one where the gap is indirect or forbidden, or where it is read from a Tauc plot, which depends on the kind of transition that is assumed."], "ground_state": {"method": "r²SCAN", "program": "dft", "energy_above_hull_meV_per_atom": 0, "magnetic_order": "none"}, "notes_on_the_results": {"notes": ["Every transition is moved up by 0.91 eV, which makes the least direct gap 3.58 eV, as in HSE06. The band gap in HSE06 is 3.54 eV, and without phonons nothing is absorbed between the two.", "The transition across r²SCAN's least direct gap, at Γ, is forbidden or nearly so: its Kane energy 2|p|²/m is under 0.01 eV. The first transition at that point whose mean Kane energy is 1 eV or more lies 0.45 eV higher.", "Direct absorption that is under 1 per μm, but can still matter in a thick piece, begins at the least direct gap of 3.58 eV.", "The polarisations' onsets lie close together: their spread, from where one reaches 1 per μm to where all do, is 0.08 eV.", "Up to 11 eV, the mean ε₂, smoothed, has a peak of 4.9 at 9.7 eV."]}, "run_times": {"this_property": ["HSE06 single point (20 atoms, 32 k-points): 24 s on 16 vCPUs (AMD EPYC).", "r²SCAN single point with independent-particle optics, 2 runs (20 atoms, 72 k-points): 32 s (1 k-point for the optics, 52 empty bands) and 12 min (79 empty bands) on 4 vCPUs (AMD EPYC).", "Together these used 56 vCPU-minutes."]}}